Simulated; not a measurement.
{"formula": "Au2CuIn", "space_group": "I-4m2", "property": "plasma frequency and Fermi velocity", "method": {"name": "r²SCAN", "program": "The DFT code and BoltzTraP2 26.3.1", "known_error": "In our tests on 28 metals, its plasma frequencies missed the measured ones by 13% in the median and were mostly too high, most of all in the magnets Fe and FeSn, at 1.7 and 2.6 times the measured."}, "notes": ["BoltzTraP2 interpolated the bands from 657 irreducible k-points. The sums over the Fermi surface are at 300 K, without spin–orbit coupling. The plasma frequency is Drude's, unscreened. All electrons are taken to have one mean free path λ, which isn't calculated. Correlations that make electrons heavier are left out."], "values": {"plasma_frequency_eV": 7.87, "rms_fermi_velocity_1e5_m_per_s": 12.0, "resistivity_times_mean_free_path_1e-16_ohm_m2": 9.81, "lowest_plasma_frequency_eV": 7.22, "highest_plasma_frequency_eV": 8.17, "resistivity_times_mean_free_path_along_best_axis_1e-16_ohm_m2": 9.36, "resistivity_times_mean_free_path_along_worst_axis_1e-16_ohm_m2": 10.9}, "structure": {"cell": {"a": 4.018, "c": 8.387}, "sites": [["Au", "2a", 0, 0, 0], ["Au", "2c", 0, 0.5, 0.25], ["Cu", "2b", 0, 0, 0.5], ["In", "2d", 0, 0.5, 0.75]], "relaxed_in": "r²SCAN", "starting_structure": "a calculated one from the Alexandria database"}, "ground_state": {"method": "r²SCAN", "program": "dft", "energy_above_hull_meV_per_atom": 60, "magnetic_order": "none"}, "notes_on_the_results": {"notes": ["The plasma frequency is 8.17 eV in the ab plane and 7.22 along c, with a root mean square of 7.87. On their own k-mesh, these sums have 0.28 states per eV and atom at the Fermi level.", "The resistivity times λ is 9.36 × 10⁻¹⁶ Ω m² in the ab plane and 10.9 along c, with a harmonic mean of 9.81."]}, "run_times": {"this_property": ["r²SCAN single point with band energies, 5 runs (4 atoms, 800 k-points): from 16 s (bands at 105 k-points) to 41 s (bands at 657 k-points) on 4 vCPUs (Intel Xeon), summing to 2.3 min.", "BoltzTraP2, band interpolation and Boltzmann transport, 3 runs (4 atoms, 3 bands): from 7 s (105 irreducible k-points) to 8 s (657 irreducible k-points) on 4 vCPUs, summing to 23 s.", "Together these used 11 vCPU-minutes."]}}